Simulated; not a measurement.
{"material": "amorphous Zr₆₃Si₂₉Hf₈ oxide", "nominal_atomic_percent": {"Hf": 2.67, "O": 66.67, "Si": 9.67, "Zr": 21.0}, "how_its_cells_were_made": "The learned potential PET-MAD-S 1.6 cooled 6 melts of about 100 atoms (starting temperature 3900 to 4500 K) at 85 to 98 K/ps, with its pressure corrected to DFT's, to 45% of their starting temperature, and then to 300 K in a few ps. VASP, in r²SCAN+rVV10 without spin, then relaxed each glass's atoms and volume at 0 K. Springs kept the hot anions from pairing. So fast a quench leaves more disorder than a real glass has, and the composition may really crystallise or unmix.", "cell": "Number 3 of 6. One cell's values scatter about the glass's.", "atoms_in_the_cell": {"Hf": 3, "O": 66, "Si": 9, "Zr": 21}, "structure": {"method": "A learned potential's quench, last relaxed in r²SCAN+rVV10 by our DFT code.", "cubic_cell_side_angstrom": 10.726, "positions_angstrom": {"Hf": [[10.62, 5.51, 5.93], [9.49, 10.01, 1.83], [6.64, 0.58, 0.18]], "O": [[4.01, 3.5, 3.7], [0.1, 2.83, 1.54], [6.64, 6.35, 10.09], [6.41, 2.69, 7.29], [1.33, 4.19, 6.51], [0.56, 1.85, 8.05], [2.87, 0.93, 7.97], [6.51, 0.42, 8.8], [8.22, 1.51, 5.62], [7.79, 3.91, 9.39], [3.45, 6.71, 2.45], [8.46, 1.7, 10.66], [4.25, 9.55, 8.85], [4.67, 1.04, 10.45], [5.27, 0.73, 6.46], [9.28, 5.79, 10.33], [1.64, 3.52, 3.81], [5.15, 8.33, 3.86], [1.75, 9.12, 8.28], [8.56, 7.81, 8.83], [9.42, 0.73, 3.19], [2.17, 1.98, 10.55], [3.2, 1.5, 4.96], [10.35, 10.12, 8.84], [6.61, 9.52, 5.51], [0.25, 1.89, 5.51], [2.67, 10.01, 10.71], [3.6, 5.64, 5.47], [4.71, 4.93, 0.73], [0.09, 3.76, 10.11], [5.88, 9.32, 10.64], [3.56, 1.57, 2.21], [6.52, 5.25, 7.71], [8.62, 3.0, 2.51], [3.54, 9.35, 6.32], [0.55, 9.08, 5.81], [0.88, 6.71, 0.67], [3.62, 7.22, 7.78], [8.38, 10.04, 10.44], [8.8, 9.48, 6.7], [4.18, 9.21, 1.61], [6.17, 2.16, 1.47], [8.83, 1.16, 8.26], [9.22, 6.94, 6.46], [1.03, 6.46, 4.35], [9.67, 4.19, 4.62], [7.39, 10.52, 2.0], [9.7, 5.4, 2.05], [3.83, 3.21, 6.93], [5.94, 7.14, 1.65], [2.38, 4.06, 1.15], [5.21, 3.27, 9.42], [1.44, 1.22, 3.14], [2.71, 9.51, 3.75], [9.16, 7.92, 1.09], [10.6, 0.43, 0.2], [0.69, 9.43, 2.14], [6.73, 3.46, 4.27], [2.73, 4.99, 9.31], [9.44, 4.44, 7.31], [7.6, 6.52, 4.32], [0.92, 6.62, 7.35], [7.24, 4.85, 1.45], [5.61, 1.02, 4.05], [9.49, 8.77, 3.68], [3.8, 7.57, 10.48]], "Si": [[4.66, 7.85, 2.43], [6.43, 3.82, 8.47], [2.76, 2.27, 3.53], [10.02, 6.49, 0.9], [6.1, 5.74, 0.77], [4.17, 9.16, 10.51], [9.35, 0.49, 9.75], [1.2, 3.15, 0.39], [3.28, 8.78, 7.79]], "Zr": [[8.15, 8.26, 5.1], [9.63, 2.43, 6.91], [2.81, 5.28, 3.84], [4.63, 10.03, 4.88], [2.77, 5.51, 7.4], [4.32, 2.8, 0.72], [2.74, 5.99, 0.24], [7.55, 8.13, 10.49], [2.41, 10.49, 1.99], [4.79, 1.43, 8.36], [9.06, 3.69, 0.47], [10.49, 8.51, 7.54], [0.9, 8.51, 4.04], [7.36, 1.51, 3.2], [8.33, 5.8, 8.41], [5.19, 2.64, 5.35], [10.49, 2.47, 3.53], [8.03, 4.83, 3.45], [1.44, 0.28, 9.31], [2.01, 2.22, 6.61], [7.37, 0.22, 6.9]]}}, "density": {"method": "The volume that VASP's r²SCAN+rVV10 gave after the learned potential's quench.", "known_error": "It was 4% from the measured density (root mean square) in 45 oxide glasses and dense films.", "g_per_cm3": 5.06}, "thermal_conductivity": {"method": "Calculated by the harmonic theory of Allen and Feldman, in r²SCAN+rVV10 without spin, by our plane-wave PAW DFT code. That relaxed the cell's atoms again at its volume, to 0.003 eV/Å, and found its force constants by perturbation theory, at 500 eV and Γ. They were interpolated to 4×4×4 wavevectors, with the long-ranged forces of the Born charges. A mode's diffusivity sums its couplings to the others by the heat flux, and we gave that sum's delta function a Gaussian's standard deviation of 1.3 meV, which is four spacings of the lower half of the modes. The modes have Bose–Einstein statistics, and the structure is frozen at every temperature. Anharmonicity, the long free paths of sound waves, any electrons' heat and a film's interfaces are left out.", "known_error": "It usually reads low, and it failed its check on films. For about 55 bulk oxide glasses at room temperature, it gave a median 0.8 of the measured value, and 0.65 to 1.1 for eight in ten. About a quarter of those were measured as diffusivities, which we multiplied by our own heat capacities. For 19 oxide and nitride films the median was 0.8 too, but that range was 0.5 to 1.6, and it predicted the changes between one laboratory's films no better than assuming none. In–Zn and In–Ga–Zn oxides read 0.45 to 0.75, and no oxide of Hf or Zr could be checked. Other temperatures are nearly unchecked, and the cold values can be much lower still, as Si₃N₄'s was at 100 K.", "at_300_k_w_per_m_k": 0.864, "along_x_y_and_z_at_300_k_w_per_m_k": [0.891, 0.84, 0.861], "by_temperature_w_per_m_k": {"100 K": 0.402, "150 K": 0.575, "200 K": 0.703, "250 K": 0.796, "300 K": 0.864, "400 K": 0.951, "500 K": 1.0, "600 K": 1.03}}, "dielectric_response": {"method": "Perturbation theory in r²SCAN+rVV10 by our DFT code, on a shifted 2×2×2 mesh, with the ions' part from the harmonic modes at Γ. One soft mode can dominate that part in a cell.", "known_error": "These weren't themselves checked against measurements. In 356 oxide cells both constants were a median 2% above those of a method in VASP, whose static constant erred by about 25% against measured oxides. That one was 1.6 to 1.8 times too high for five of nine films with much La or Zr, and only 0.4 to 0.6 of the four highest measured constants, those of Nb₂O₅, SrTa₂O₆, LaLuO₃ and a bismuth borate.", "electronic_dielectric_constant": 4.0, "static_dielectric_constant": 16.1, "mean_born_charges_e": {"Hf": 4.97, "O": -2.31, "Si": 3.65, "Zr": 4.98}}, "run_times": ["r²SCAN+rVV10 relaxation, perturbation theory with a field and Allen–Feldman sums in our DFT code (99 atoms): 569 s on 16 vCPUs (AMD EPYC)."]}